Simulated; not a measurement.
{"title": "Co-reactant's ligand exchange, on hydroxylated α-Al₂O₃(0001), with 15.3 bridging OH per nm²: first Si₂Cl₆ binds at O–H and loses Cl as HCl; and in this step H₂O replaces the grafted group's Cl with OH, releasing HCl", "sort": "co-reactant's ligand exchange", "process": "Steps of this sort occur in a co-reactant's half-cycle of atomic layer deposition. These molecules and this surface are one of many combinations that were calculated for comparison, and need not be a working process.", "equation": "O–Si(SiCl₃)Cl₂* + H₂O → O–Si(SiCl₃)Cl(OH)* + HCl", "notation": "A star marks what is bound to the surface. The atoms before a grafted atom count the surface's hydrogens that its ligands have taken, and it may be bonded to more. SiCl₃ is trichlorosilyl.", "surface": "hydroxylated α-Al₂O₃(0001), with 15.3 bridging OH per nm², carrying the product of O–H* + Si₂Cl₆ → O–Si(SiCl₃)Cl₂* + HCl. Its Si atom is bonded to one O and two OH of the face's own", "molecules": ["Si₂Cl₆, hexachlorodisilane (HCDS)", "H₂O, water", "HCl, hydrogen chloride"], "series": [{"series": "on several surfaces: first Si₂Cl₆ binds at X–H and loses Cl as HCl; and in this step H₂O replaces the grafted group's Cl with OH, releasing HCl", "what_changes": "the surface", "here": "hydroxylated α-Al₂O₃(0001), with 15.3 bridging OH per nm²"}, {"series": "on hydroxylated α-Al₂O₃(0001), with 15.3 bridging OH per nm²: first a precursor of Si binds at O–H and loses Cl as HCl; and in this step H₂O replaces the grafted group's Cl with OH, releasing HCl", "what_changes": "the rest of the precursor", "here": "Si₂Cl₆"}], "method": {"slab": "The slab was cut from the bulk crystal, with 4 Al–O₃–Al layers, of which the lowest is held. Each outer Al was replaced by three H. Its back is bare and relaxed. The cell has r²SCAN+rVV10's own lattice constants. For this record DFT relaxed all but the 35 held atoms of the slab's 160 (Al₄₉Si₂H₂₀O₈₄Cl₅), in a periodic cell of 12.58 by 12.58 Å at 120° (1.37 nm²) that is 25 Å high. Any DFT that went into making the slab beforehand, as for its lattice constants, was done in our DFT code, another plane-wave PAW code.", "dft": "Plane-wave PAW DFT in VASP 6.6.1, with a cutoff of 500 eV, the Γ point alone, Gaussian smearing of 0.01 eV and a dipole correction. Each gas is one molecule in a box, at the same cutoff. The PAW datasets are VASP's Al, Cl_h, H_GW, O_GW_new and Si, whose projectors are applied in real space on slabs. Structures were converged on r²SCAN+rVV10's own forces, to 0.03 eV/Å unless a doubt says otherwise, by our optimiser, in which a learned potential only chooses the next point. Each energy is then a single point from a fresh start, with its total moment held at a whole number. Where a closed shell on a slab had orbitals that polarise easily, or a narrow gap, a start with opposed moments was tried too, and a triplet if that won, if the gap was narrow or, in r²SCAN+rVV10, if one atom had filled and empty levels close together. A molecule with a small gap was tried at other total moments. Other methods began from r²SCAN+rVV10's moments, and on a slab kept an open shell's total. The lowest state is given, and that search can miss a lower one. The values in HSE06-D3(BJ), rev-vdW-DF2 and RPBE are such single points on r²SCAN+rVV10's structures, and not those methods' own minima or saddles. RPBE has no dispersion term, so can put a state that dispersion binds, as it does a large adsorbed molecule, far too high. Short launches in RPBE start each run, seed its spins, and print the charges of r²SCAN+rVV10's orbitals, which they then hold still. Their energies and forces, of which VASP can warn, aren't used.", "search": "Paths were searched with the potential PET-MAD (PET-MAD-S 1.6, learned from r²SCAN without spin), with D3(BJ) added. From 8 choices of reacting atoms it relaxed 212 poses with the bonds half made, tried to climb from 33 of them to saddles, and drove the bonds from 20 other starts, and found 7 paths, repeats included. The choices were of these sorts: at the grafted Si, with the molecule's hydrogen going straight to the Cl; at the grafted Si, with the molecule's proton passed on by an OH bonded to two Al; at the grafted Si, with the molecule's proton passed on by an OH bonded to two Al and one Si. A second learned potential made 146 further searches for saddles and relaxed 200 poses of the adsorbed gas. 2 of the lowest paths were then tried in DFT. The record gives one that runs downhill from the gas if there is one, and otherwise the lowest, preferring those without side reactions. Each saddle has a negative curvature in DFT, and was followed down on both sides. A lower path, or another reaction altogether, may exist. Any barrier between the gas and the path's start wasn't searched for in DFT.", "zero_point_terms": "They are harmonic, from the vibrations of 5 atoms at and around the reacting bonds, with all the others held. Each is for r²SCAN+rVV10's own states, and needn't suit a method whose value is between others. DFT's are from central differences of 0.03 Å, which soften the turning of an X–H, so that a free H₂'s or HF's reads up to about 200i cm⁻¹. "}, "known_errors": ["This sort of step missed our check against measurements. Against 4 measured apparent activation energies, of silanes with silica's OH and of water with Al–CH₃, with zero-point terms added, r²SCAN+rVV10 was off by 0.27 eV on average (31% of their mean size), and too low in 2. On the same structures the error was 0.26 eV (30%) in HSE06-D3(BJ), 0.28 eV (33%) in rev-vdW-DF2, 0.48 eV (56%) in RPBE. Of 5 differences over 0.3 eV between those cases, r²SCAN+rVV10 had the right sign in 3, and was off by 0.45 eV (55%) on average. One reference was measured in supercritical CO₂, and one is our slope through two measured rates. No barrier of a metal precursor, or on a nitride, was checked. As a rough test of energies, one molecule's ligand exchanges in r²SCAN+rVV10 released this share of a whole cycle's measured heat, which includes the film's condensation: 72% for Al₂O₃. These checks, and any counts of repeated searches, are from calculations in our DFT code, another code. On our DFT code's structures for 81 cases, VASP's barriers and energies differed from that code's by a mean 0.016 eV in r²SCAN+rVV10 (1.4% of their mean size), by 0.009 eV or less in HSE06-D3(BJ) and RPBE (under 1%), and by 0.031 eV in rev-vdW-DF2 (3%). In the 38 quickest of 64 cases that were repeated whole, r²SCAN+rVV10's values differed by a median 0.013 eV (1%). But three of those searches ended with another path or site, and had values up to fourfold, or 1.5 eV, apart.", "In 97 random steps of this kind, searched with one potential, a second search with twice the tries found a path more than 0.1 eV lower, or one with no barrier, in 16, where barriers averaged 0.9 eV. Three slower ones hadn't ended, and neither search can find a mechanism that wasn't among its routes.", "In our DFT code, a finer k-mesh moved barriers and reaction energies by under 0.01 eV on average (under 1%), and by 0.17 eV at most.", "Energies are electronic ones, extrapolated to no smearing, with no zero-point, thermal or entropy terms and no spin–orbit coupling. They hold for this slab and coverage, and the slab's size wasn't varied for this case."], "doubts": ["Some of these results are doubtful; see the notes after them."], "reacting_bonds": {"site_and_mechanism": "at the grafted Si, with the molecule's hydrogen going straight to the Cl", "bonds_to_form": ["H162–Cl160", "Si154–O161"], "bonds_to_break": ["O161–H162", "Si154–Cl160"]}, "outcome": "Two saddles were found on the path. The path's largest rise is from intermediate 1 to the products apart.", "values": [{"quantity": "barrier", "definition": "The energy of saddle 1 less that of the path's start. It's the path's largest rise from a minimum to a later saddle.", "eV": {"r²SCAN+rVV10": 0.47, "HSE06-D3(BJ)": 0.51, "rev-vdW-DF2": 0.49, "RPBE": 0.38}, "agreement": "The slab's 3 methods with dispersion span 0.04 eV, or 9% of r²SCAN+rVV10's value.", "zero_point_term_to_add_eV": {"r²SCAN+rVV10": 0.0}}, {"quantity": "saddle's energy from the gas", "definition": "The energy of saddle 1 less that of the reactants apart. It's negative where the saddle lies below the gas's level.", "eV": {"r²SCAN+rVV10": -0.32, "HSE06-D3(BJ)": -0.23, "rev-vdW-DF2": -0.25, "RPBE": -0.02}, "agreement": "The slab's 3 methods with dispersion agree on the sign, and span 0.09 eV, or 28% of r²SCAN+rVV10's value.", "zero_point_term_to_add_eV": {"r²SCAN+rVV10": 0.08}}, {"quantity": "reverse barrier, out of an earlier well", "definition": "The energy of saddle 1 less that of intermediate 1. It's the largest such rise on the way back from the path's end. Intermediate 1 comes before the step's own change is complete, and from the path's end back to it the largest rise is only 0.02 eV in r²SCAN+rVV10.", "eV": {"r²SCAN+rVV10": 0.56, "HSE06-D3(BJ)": 0.53, "rev-vdW-DF2": 0.51, "RPBE": 0.32}, "agreement": "The slab's 3 methods with dispersion span 0.05 eV, or 9% of r²SCAN+rVV10's value.", "zero_point_term_to_add_eV": {"r²SCAN+rVV10": 0.01}}, {"quantity": "largest rise", "definition": "Each method's own largest rise from one state to a later one, between the reactants and the products, among the states that it calculated. In r²SCAN+rVV10 it's from intermediate 1 to the products apart.", "eV": {"r²SCAN+rVV10": 0.79, "HSE06-D3(BJ)": 0.8, "rev-vdW-DF2": 0.72, "RPBE": 0.38}, "agreement": "The slab's 3 methods with dispersion span 0.08 eV, or 10% of r²SCAN+rVV10's value.", "zero_point_term_to_add_eV": {"r²SCAN+rVV10": -0.1}}, {"quantity": "adsorption energy", "definition": "The energy of the path's start less that of the reactants apart. It's negative where the gas binds, before it reacts. Only places near the reacting sites were searched.", "eV": {"r²SCAN+rVV10": -0.79, "HSE06-D3(BJ)": -0.74, "rev-vdW-DF2": -0.74, "RPBE": -0.4}, "agreement": "The slab's 3 methods with dispersion agree on the sign, and span 0.05 eV, or 6% of r²SCAN+rVV10's value. RPBE, without dispersion, has the same sign as r²SCAN+rVV10.", "zero_point_term_to_add_eV": {"r²SCAN+rVV10": 0.07}}, {"quantity": "reaction energy", "definition": "The energy of the products apart less that of the reactants apart. It's negative where the step releases energy. The surface after was relaxed from this path's end, and may not be in its lowest form.", "eV": {"r²SCAN+rVV10": -0.09, "HSE06-D3(BJ)": 0.03, "rev-vdW-DF2": -0.04, "RPBE": -0.15}, "agreement": "The slab's 3 methods with dispersion lie on both sides of zero, and span 0.12 eV. RPBE, without dispersion, has the same sign as r²SCAN+rVV10.", "zero_point_term_to_add_eV": {"r²SCAN+rVV10": -0.04}}, {"quantity": "reaction energy to the lowest product found", "definition": "The same equation's energy, to the lowest product of a separate search over sites and conformers, which a learned potential proposed and DFT relaxed. No path to that product was calculated. This case's series take this value. Its route or site, before it relaxed: at the grafted Si, with the molecule's proton passed on by an OH bonded to two Al and one Si. In it O128 is bonded to H162, Al109, Si154 and Al100; Si154 is bonded to O161, O114, O128, O121, Cl160 and Si156; O161 is bonded to H163 and Si154; H162 is bonded to O128.", "eV": {"r²SCAN+rVV10": -0.21, "HSE06-D3(BJ)": -0.08, "rev-vdW-DF2": -0.15, "RPBE": -0.26}, "agreement": "The slab's 3 methods with dispersion agree on the sign, and span 0.13 eV, or 62% of r²SCAN+rVV10's value. RPBE, without dispersion, has the same sign as r²SCAN+rVV10."}, {"quantity": "reaction energy before anything leaves", "definition": "The energy of the path's end less that of the reactants apart.", "eV": {"r²SCAN+rVV10": -0.53, "HSE06-D3(BJ)": -0.43, "rev-vdW-DF2": -0.47, "RPBE": -0.24}, "agreement": "The slab's 3 methods with dispersion agree on the sign, and span 0.10 eV, or 19% of r²SCAN+rVV10's value. RPBE, without dispersion, has the same sign as r²SCAN+rVV10.", "zero_point_term_to_add_eV": {"r²SCAN+rVV10": 0.01}}, {"quantity": "desorption energy of what leaves", "definition": "The energy of the products apart less that of the path's end. It includes the surface's relaxation afterwards, and no barrier to it was searched for.", "eV": {"r²SCAN+rVV10": 0.44, "HSE06-D3(BJ)": 0.46, "rev-vdW-DF2": 0.43, "RPBE": 0.09}, "agreement": "The slab's 3 methods with dispersion agree on the sign, and span 0.03 eV, or 7% of r²SCAN+rVV10's value. RPBE, without dispersion, has the same sign as r²SCAN+rVV10.", "zero_point_term_to_add_eV": {"r²SCAN+rVV10": -0.04}}], "rate_constants": {"about": "log₁₀ of rates in s⁻¹ over one saddle at one site, by harmonic transition-state theory. Each takes its method's energies, and r²SCAN+rVV10's quantum vibrations of the atoms that the zero-point terms cover, with those under 50 cm⁻¹ raised to that. The spread is that of the methods with dispersion. It isn't the whole error, since tunnelling, other paths, anharmonic motion and the other atoms' entropy are left out. None is given where a barrier is too low for the theory, or from a molecule that the method binds by under 3kT. They haven't been checked against measurements, and aren't rates of growth or etching.", "tables": [{"of": "From the gas over saddle 1. It's for a free site and an ideal gas at 1 Torr, and holds while adsorbed molecules mostly desorb again. None is given where they would mostly fill the site. The products lie above this saddle, so the whole step can be far slower.", "rates": [{"celsius": 100, "log10_per_second": {"r²SCAN+rVV10": null, "HSE06-D3(BJ)": 4.8, "rev-vdW-DF2": 5.1, "RPBE": 2.0}}, {"celsius": 200, "log10_per_second": {"r²SCAN+rVV10": null, "HSE06-D3(BJ)": 4.4, "rev-vdW-DF2": 4.6, "RPBE": 2.1}}, {"celsius": 300, "log10_per_second": {"r²SCAN+rVV10": 4.9, "HSE06-D3(BJ)": 4.1, "rev-vdW-DF2": 4.2, "RPBE": 2.2}, "spread_in_decades": 0.8}, {"celsius": 400, "log10_per_second": {"r²SCAN+rVV10": 4.6, "HSE06-D3(BJ)": 3.9, "rev-vdW-DF2": 4.1, "RPBE": 2.3}, "spread_in_decades": 0.7}]}, {"of": "From the path's start over saddle 1. The molecule can desorb instead, so this doesn't rank gases by how readily they react. The products lie above this saddle, so the whole step can be far slower.", "rates": [{"celsius": 100, "log10_per_second": {"r²SCAN+rVV10": 6.1, "HSE06-D3(BJ)": 5.5, "rev-vdW-DF2": 5.7, "RPBE": 7.2}, "spread_in_decades": 0.6}, {"celsius": 200, "log10_per_second": {"r²SCAN+rVV10": 7.4, "HSE06-D3(BJ)": 7.0, "rev-vdW-DF2": 7.1, "RPBE": 8.3}, "spread_in_decades": 0.4}, {"celsius": 300, "log10_per_second": {"r²SCAN+rVV10": 8.2, "HSE06-D3(BJ)": 7.9, "rev-vdW-DF2": 8.0, "RPBE": 9.0}, "spread_in_decades": 0.3}, {"celsius": 400, "log10_per_second": {"r²SCAN+rVV10": 8.9, "HSE06-D3(BJ)": 8.5, "rev-vdW-DF2": 8.7, "RPBE": 9.5}, "spread_in_decades": 0.4}]}, {"of": "Backwards from intermediate 1 over saddle 1.", "rates": [{"celsius": 100, "log10_per_second": {"r²SCAN+rVV10": 5.3, "HSE06-D3(BJ)": 5.7, "rev-vdW-DF2": 5.9, "RPBE": null}, "spread_in_decades": 0.6}, {"celsius": 200, "log10_per_second": {"r²SCAN+rVV10": 7.1, "HSE06-D3(BJ)": 7.4, "rev-vdW-DF2": 7.6, "RPBE": null}, "spread_in_decades": 0.5}, {"celsius": 300, "log10_per_second": {"r²SCAN+rVV10": 8.2, "HSE06-D3(BJ)": 8.5, "rev-vdW-DF2": 8.6, "RPBE": null}, "spread_in_decades": 0.4}, {"celsius": 400, "log10_per_second": {"r²SCAN+rVV10": 9.0, "HSE06-D3(BJ)": 9.2, "rev-vdW-DF2": 9.4, "RPBE": null}, "spread_in_decades": 0.4}]}]}, "notes": ["DFT's first path began with a bond already parted or formed, and the way there raised its top to -0.16 eV from the reactants apart in r²SCAN+rVV10. It then tried the proposed paths that start whole and whose saddles lay below that. This record gives the second path. The first's last energy is -0.09 eV.", "HSE06-D3(BJ)'s exact exchange is on VASP's coarser grid (PRECFOCK = Fast). "], "states": {"about": "All of these are r²SCAN+rVV10's, unless a key names another method. An atom's number is its place in the cell, and a bonded neighbour is any atom within about 1.3 times the sum of the covalent radii, which at a saddle can be a mere contact. Energies count from the surface before the step, with any arriving gas far away. An imaginary wavenumber is from DFT's curvature along a direction that the optimiser's model gave, so its size is roughly a lower limit. Stiff vibrations are the harmonic ones above 1300 cm⁻¹, of the atoms around the reacting bonds alone. A slab's gap and edges are those of the whole thin slab at its k-points, surface states and underside included, so they aren't the material's own. Where a molecule has no bound empty level, its LUMO is a state of its box. The dipole is the whole cell's, and is positive where its positive end is on top. Bader's charges are from VASP's smooth valence density, in basins that critic2 found, and in tests lay up to 0.23 e from those of our DFT code (about 6% of Si's, and 10% of H's). ", "in_order": [{"state": "the surface before the step", "is": "a minimum", "lengths_Å": {"Si154–Cl160": 2.27}, "bonded_neighbours_Å": {"Si154": "O114 1.70, O121 1.92, O128 1.93, Cl159 2.18, Cl160 2.27, Si156 2.41", "Cl160": "Si154 2.27"}, "bader_charges_e": {"Si154": 2.71, "Cl160": -0.74}, "gap_eV": {"r²SCAN+rVV10": 4.99, "HSE06-D3(BJ)": 5.51}, "band_edges_from_the_vacuum_eV": {"r²SCAN+rVV10": {"highest_filled": -7.02, "lowest_empty": -2.03}, "HSE06-D3(BJ)": {"highest_filled": -7.52, "lowest_empty": -2.01}}, "dipole_e_Å": -0.6}, {"state": "the arriving gas", "is": "a molecule of H₂O", "lengths_Å": {"O161–H162": 0.96}, "stiff_vibrations_per_cm": [1629, 3778, 3882], "bonded_neighbours_Å": {"O161": "H162 0.96, H163 0.96", "H162": "O161 0.96"}, "bader_charges_e": {"O161": -1.25, "H162": 0.62}, "homo_lumo_gap_eV": {"r²SCAN+rVV10": 7.19, "HSE06-D3(BJ)": 7.95}}, {"state": "the path's start", "is": "a minimum", "energy_eV": -0.79, "lengths_Å": {"H162–Cl160": 3.82, "Si154–O161": 4.12, "O161–H162": 0.96, "Si154–Cl160": 2.28}, "stiff_vibrations_per_cm": [1626, 3613, 3835], "bonded_neighbours_Å": {"Si154": "O114 1.70, O121 1.88, O128 1.90, Cl159 2.23, Cl160 2.28, Si156 2.41", "Cl160": "Si154 2.28", "O161": "H162 0.96, H163 0.97", "H162": "O161 0.96"}, "bader_charges_e": {"Si154": 2.73, "Cl160": -0.74, "O161": -1.3, "H162": 0.65, "sum over the atoms from the gas": 0.01}, "gap_eV": {"r²SCAN+rVV10": 5.19, "HSE06-D3(BJ)": 5.73}, "dipole_e_Å": -0.24}, {"state": "saddle 1", "is": "a saddle", "energy_eV": -0.32, "lengths_Å": {"H162–Cl160": 2.12, "Si154–O161": 3.01, "O161–H162": 0.98, "Si154–Cl160": 4.47}, "angles_deg": {"O161–H162–Cl160": 158, "Si154–Cl160–H162": 48, "H162–O161–Si154": 107, "Cl160–Si154–O161": 43}, "stiff_vibrations_per_cm": [1634, 3357, 3793], "bonded_neighbours_Å": {"Si154": "O114 1.64, O128 1.75, O121 1.93, Cl159 2.19, Si156 2.38, Al100 2.64", "Cl160": "none", "O161": "H163 0.96, H162 0.98", "H162": "O161 0.98"}, "bader_charges_e": {"Si154": 2.5, "Cl160": -0.77, "O161": -1.33, "H162": 0.66}, "gap_eV": {"r²SCAN+rVV10": 4.62, "HSE06-D3(BJ)": 5.47}, "dipole_e_Å": -0.46}, {"state": "intermediate 1", "is": "a minimum", "energy_eV": -0.88, "lengths_Å": {"H162–Cl160": 1.74, "Si154–O161": 1.88, "O161–H162": 1.08, "Si154–Cl160": 4.34}, "stiff_vibrations_per_cm": [1551, 1993, 3669], "bonded_neighbours_Å": {"Si154": "O114 1.69, O121 1.85, O161 1.88, O128 1.89, Cl159 2.21, Si156 2.42, Al100 2.66", "Cl160": "none", "O161": "H163 0.97, H162 1.08, Si154 1.88", "H162": "O161 1.08"}, "bader_charges_e": {"Si154": 2.85, "Cl160": -0.72, "O161": -1.4, "H162": 0.63}, "gap_eV": {"r²SCAN+rVV10": 5.33, "HSE06-D3(BJ)": 5.91}, "dipole_e_Å": -0.48}, {"state": "saddle 2", "is": "a saddle", "energy_eV": -0.51, "lengths_Å": {"H162–Cl160": 1.3, "Si154–O161": 1.72, "O161–H162": 2.97, "Si154–Cl160": 5.08}, "angles_deg": {"O161–H162–Cl160": 117, "Si154–Cl160–H162": 36, "H162–O161–Si154": 120, "Cl160–Si154–O161": 33}, "stiff_vibrations_per_cm": [2759, 3790], "bonded_neighbours_Å": {"Si154": "O114 1.72, O161 1.72, O121 1.88, O128 1.93, Cl159 2.23, Si156 2.43", "Cl160": "H162 1.30", "O161": "H163 0.96, Si154 1.72", "H162": "Cl160 1.30"}, "bader_charges_e": {"Si154": 2.93, "Cl160": -0.35, "O161": -1.44, "H162": 0.35}, "gap_eV": {"r²SCAN+rVV10": 4.96, "HSE06-D3(BJ)": 5.51}, "dipole_e_Å": -0.28}, {"state": "the path's end", "is": "a minimum", "energy_eV": -0.53, "lengths_Å": {"H162–Cl160": 1.3, "Si154–O161": 1.72, "O161–H162": 3.63, "Si154–Cl160": 5.36}, "stiff_vibrations_per_cm": [2651, 3797], "bonded_neighbours_Å": {"Si154": "O161 1.72, O114 1.72, O121 1.87, O128 1.93, Cl159 2.23, Si156 2.43, Al100 2.67", "Cl160": "H162 1.30", "O161": "H163 0.96, Si154 1.72", "H162": "Cl160 1.30"}, "bader_charges_e": {"Si154": 2.93, "Cl160": -0.37, "O161": -1.45, "H162": 0.36}, "gap_eV": {"r²SCAN+rVV10": 4.96, "HSE06-D3(BJ)": 5.53}, "dipole_e_Å": -0.26}, {"state": "the surface after the step", "is": "a minimum", "lengths_Å": {"Si154–O161": 1.72}, "stiff_vibrations_per_cm": [3797], "bonded_neighbours_Å": {"Si154": "O161 1.72, O114 1.72, O121 1.88, O128 1.95, Cl159 2.23, Si156 2.42", "O161": "H163 0.96, Si154 1.72"}, "bader_charges_e": {"Si154": 2.91, "O161": -1.45}, "gap_eV": {"r²SCAN+rVV10": 4.86, "HSE06-D3(BJ)": 5.43}, "band_edges_from_the_vacuum_eV": {"r²SCAN+rVV10": {"highest_filled": -6.54, "lowest_empty": -1.68}, "HSE06-D3(BJ)": {"highest_filled": -7.08, "lowest_empty": -1.65}}, "dipole_e_Å": -0.32}, {"state": "the leaving gas", "is": "a molecule of HCl", "lengths_Å": {"H162–Cl160": 1.28}, "stiff_vibrations_per_cm": [2976], "bonded_neighbours_Å": {"Cl160": "H162 1.28", "H162": "Cl160 1.28"}, "bader_charges_e": {"Cl160": -0.3, "H162": 0.3}, "homo_lumo_gap_eV": {"r²SCAN+rVV10": 7.79, "HSE06-D3(BJ)": 8.3}}]}, "structures": {"about": "Positions in Å of the reacting groups and the atoms that hold them, with the vacuum along +z. The slab is periodic in its plane, so two bonded atoms may be printed a cell apart. The minima and saddles are r²SCAN+rVV10's.", "the path's start": "Al100 1.79 5.22 11.16; O114 1.61 6.48 12.63; O121 0.73 4.27 12.66; O128 3.16 4.65 12.70; Si154 1.78 5.30 13.84; Si156 0.08 5.83 15.47; Cl159 3.25 6.35 15.13; Cl160 2.02 3.44 15.13; O161 5.47 3.95 15.07; H162 5.77 3.50 15.87; H163 4.66 4.42 15.32", "saddle 1": "Al100 1.77 5.23 11.09; O114 1.63 6.51 12.60; O121 0.83 4.27 12.61; O128 3.24 4.64 12.76; Si154 1.96 5.36 13.73; Si156 0.52 5.22 15.61; Cl159 3.34 6.36 15.11; Cl160 1.16 1.22 15.20; O161 3.49 3.19 15.16; H162 2.84 2.49 15.39; H163 3.60 3.71 15.96", "saddle 2": "Al100 1.80 5.22 11.17; O114 1.61 6.46 12.63; O121 0.72 4.27 12.63; O128 3.17 4.66 12.64; Si154 1.77 5.25 13.84; Si156 0.05 5.88 15.43; Cl159 3.26 6.30 15.14; Cl160 -0.61 1.22 15.82; O161 1.91 3.78 14.73; H162 -0.54 2.51 15.85; H163 2.34 3.93 15.58", "the path's end": "Al100 1.80 5.22 11.17; O114 1.60 6.46 12.63; O121 0.72 4.27 12.63; O128 3.17 4.67 12.64; Si154 1.77 5.24 13.84; Si156 0.04 5.90 15.42; Cl159 3.22 6.32 15.15; Cl160 -1.41 1.37 15.74; O161 1.93 3.78 14.72; H162 -1.33 2.66 15.87; H163 2.29 3.94 15.60"}, "notes_on_the_results": {"doubts": ["At saddle 1 none of the step's own bonds is clearly forming or breaking: each is either well beyond a bond's length or little changed by the unstable mode, in which O161 moves most. So it's either a very loose saddle or that of another motion on the way, such as a group's turning. Values that rest on it are this path's, and a better path may lie lower."]}, "run_times": ["search for the lowest product with the learned potential PET-MAD and D3(BJ), 2 runs (162 to 163 atoms): 362 to 816 s each on 16 vCPUs (AMD EPYC, Intel Xeon).", "first guesses at the step's saddles with the learned potential PET-MAD and D3(BJ), 2 runs (162 to 163 atoms): 821 to 863 s each on 16 vCPUs (AMD EPYC).", "relaxations with a learned potential, and not DFT, 3 runs (160 to 163 atoms): 21 to 51 s each on one shared H100.", "checks of the proposed structures with the learned potential PET-MAD and D3(BJ), 3 runs (162 to 163 atoms): 52 to 244 s each on 8 vCPUs (AMD EPYC).", "r²SCAN+rVV10 relaxation in VASP, with the learned potential PET-MAD choosing the steps, 18 runs (154 to 163 atoms): 336 to 827 s each on 32 vCPUs (AMD EPYC, Intel Xeon).", "r²SCAN+rVV10 single point in VASP, after a rough start in RPBE, 29 runs (154 to 163 atoms): 230 to 732 s each on 32 vCPUs (AMD EPYC, Intel Xeon).", "r²SCAN+rVV10 relaxation of a molecule in VASP, with the learned potential PET-MAD choosing the steps, 4 runs (2 to 8 atoms): 71 to 668 s each on 8 vCPUs (AMD EPYC, Intel Xeon).", "r²SCAN+rVV10 single point of a molecule in VASP, after a rough start in RPBE, 4 runs (2 to 8 atoms): 86 to 175 s each on 8 vCPUs (AMD EPYC, Intel Xeon).", "relaxations with the learned potential PET-MAD and D3(BJ), 2 runs (160 to 161 atoms): 197 to 225 s each on 16 vCPUs (AMD EPYC).", "search for the step's paths with the learned potential PET-MAD and D3(BJ) (163 atoms): 11,111 s on 16 vCPUs (AMD EPYC).", "searches for saddles and their ends with a learned potential, and not DFT, 3 runs (163 atoms): 31 to 567 s each on one shared H100.", "turning groups about their bonds, with no energies: 3 s on 4 vCPUs (AMD EPYC).", "r²SCAN+rVV10 search for saddles and their ends in VASP, with the learned potential PET-MAD choosing the steps, 4 runs (163 atoms): 6,402 to 20,820 s each on 32 vCPUs (AMD EPYC, Intel Xeon).", "rev-vdW-DF2 single point in VASP, after a rough start in RPBE, 15 runs (160 to 163 atoms): 221 to 609 s each on 16 vCPUs (AMD EPYC, Intel Xeon).", "RPBE single point in VASP, after a rough start in RPBE, 15 runs (160 to 163 atoms): 192 to 537 s each on 16 vCPUs (AMD EPYC, Intel Xeon).", "HSE06-D3(BJ) single point in VASP, after a rough start in RPBE, 15 runs (160 to 163 atoms): 757 to 1,752 s each on 32 vCPUs (AMD EPYC, Intel Xeon).", "rev-vdW-DF2 single point of a molecule in VASP, after a rough start in RPBE, 3 runs (2 to 3 atoms): 31 to 39 s each on 8 vCPUs (AMD EPYC, Intel Xeon).", "RPBE single point of a molecule in VASP, after a rough start in RPBE, 3 runs (2 to 3 atoms): 17 to 24 s each on 8 vCPUs (AMD EPYC, Intel Xeon).", "HSE06-D3(BJ) single point of a molecule in VASP, after a rough start in RPBE, 3 runs (2 to 3 atoms): 25 to 30 s each on 8 vCPUs (AMD EPYC, Intel Xeon).", "r²SCAN+rVV10 force constants by finite differences in VASP, 14 runs (160 to 163 atoms): 1,449 to 6,049 s each on 32 vCPUs (AMD EPYC, Intel Xeon).", "r²SCAN+rVV10 force constants by finite differences in VASP, 3 runs (2 to 3 atoms): 259 to 363 s each on 8 vCPUs (AMD EPYC, Intel Xeon)."]}